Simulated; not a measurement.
{"formula": "W3BC", "space_group": "Cmcm", "property": "orbital make-up of the electronic states", "method": {"name": "r²SCAN, with Löwdin's projections of the states", "program": "our DFT code", "known_error": "In our tests on 61 crystals, our DFT code and VASP agreed within 0.05 eV on a centre and 1 point on a share nine times in ten, but another choice of orbitals often changes a share by 10 to 60% of itself, and typically moves a centre by 0.1 eV, or by 0.3 for an early metal's d and 0.7 for a metal's p."}, "notes": ["Our DFT code projects the states on free atoms' orbitals, made orthogonal by Löwdin's method, and our own script averages over energy, so counts and shares are approximate.", "A shell's centre is the mean energy of the middle 80% of its filled states, over all its element's atoms, and its marks are the means around their 10% and 90% points. Its count includes its share of the bonds, so a formally empty shell has one too.", "Energies are from the Fermi level, and states are counted down to −17 eV. A shell may have gaps between its marks, so its centre is a mean and needn't be a level. Weight in a distant band can pull a mark far out, and the centre too.", "Densities of states are of both spins, and are converged to about 5%, except beside narrow peaks and in dips. Those at the Fermi level are averaged over about 0.1 eV, so beside a steep edge they take in its tail.", "The rest of the states lies in shells that aren't named, such as most elements' outer s, or in no orbital, as between the atoms. Most metals' empty p shells aren't projected on, so their neighbours' counts and shares take in part of that weight.", "These states are calculated without spin–orbit coupling, which would split W 5d."], "structure": {"cell": {"a": 3.09, "b": 9.972, "c": 7.555}, "sites": [["W", "4c", 0, 0.0893, 0.25], ["W", "8f", 0, 0.357, 0.0651], ["B", "4c", 0, 0.7469, 0.25], ["C", "4a", 0, 0, 0]], "relaxed_in": "r²SCAN", "starting_structure": "a calculated one from the Open Quantum Materials Database"}, "values": {"filled_shells": {"W 5d": {"electrons_per_atom": 4.9, "centre_eV": -4.02, "lower_mark_eV": -8.3, "upper_mark_eV": -0.9}, "B 2p": {"electrons_per_atom": 2.6, "centre_eV": -4.72, "lower_mark_eV": -7.5, "upper_mark_eV": -2.3}, "C 2p": {"electrons_per_atom": 3.3, "centre_eV": -5.93, "lower_mark_eV": -8.0, "upper_mark_eV": -2.8}}, "states_at_the_fermi_level_per_eV_per_atom": 0.37, "mean_states_per_eV_per_atom_in_ranges_from_the_fermi_level": {"−1.5 to 0 eV": 0.38, "−0.3 to 0 eV": 0.39, "0 to 0.3 eV": 0.37, "0 to 1.5 eV": 0.46}, "shares_at_the_fermi_level_percent": {"W 5d": 84, "C 2p": 6, "B 2p": 5, "the rest": 5}, "states_at_the_fermi_level_per_eV_per_atom_of_its_element": {"W 5d": 0.52, "B 2p": 0.093, "C 2p": 0.11}}, "ground_state": {"method": "r²SCAN", "program": "our DFT code", "energy_above_hull_meV_per_atom": 83, "magnetic_order": "none"}, "notes_on_the_results": {"notes": ["Within 1.5 eV of the Fermi level the density of states, per eV and atom and averaged over about 0.1 eV, is highest (0.57) at +1.10 eV. Within 1.5 eV of the Fermi level it is lowest (0.26) at the lower end of that range."]}, "run_times": {"this_property": ["Our DFT code, r²SCAN single point with density of states (10 atoms, 720 k-points, 4,356-point k-mesh for the density of states): 40 s on 16 vCPUs (Intel Xeon)."]}}